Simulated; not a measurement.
{"material": "amorphous SiO₂/largely crystalline HfO₂ with an oxide layer of 75% W and 25% Ge", "family": "dipole layers between amorphous silica and largely crystalline hafnia", "design": {"dopant": "W", "codopant": "Ge", "share": 25}, "added_cations_1e14_per_cm2": {"Ge": 1.81, "W": 5.44}, "method": "Learned potentials made this structure. NEP89 quenched the two films, and PET-MAD relaxed them, and then, with every mass set to 25 u, melted the middle of the stack at 5000 K, held it at 3200 K for 4.5 ps, cooled it to 1400 K in 9 ps and then to 100 K, and relaxed it. r²SCAN at 500 eV (PAW, Γ point, dipole correction) then relaxed it for up to 12 steps, towards 0.12 eV/Å. Atoms tagged 0 stayed where the potentials put them, and those tagged 2 moved as one body. The undoped stacks' and crystalline oxides' values were calculated beforehand in the DFT code, with the same PAW files. A threshold shift is the vacuum step of a blank, which is the same stack with a layer of HfO₂, less this stack's.", "check_against_measurements": "This method missed its check: for six elements, differences between mean shifts were 0.32 V off, where 0.25 was allowed and predicting no change gives 0.44. That supports a large change's direction, and not its size. The other quantities are unchecked. No measured shift was compared for Ge. No measured shift was compared for W.", "limits": "There is no silicon channel, gate metal or fixed charge, and the layer was put at the interface by hand. The potentials have no explicit long-range electrostatics. PET-MAD's energies favour large dipoles more than r²SCAN's do, so it probably exaggerates differences between layers. The slab's free faces can set its gap. The melt's height is fixed by an assumed volume for each oxide, which the added thickness mostly repeats.", "note": "This is one small glass. Its step scatters from glass to glass by 0.6 to 1.2 V, depending on the layer, so only the mean of many is a prediction. A state's shares are as the DFT code divides it among the atoms, and another division would give other shares.", "zero_of_the_shifts": "The blank only adds HfO₂ to HfO₂, which should shift nothing, yet its vacuum step lies 0.26 ± 0.05 V from that of the stack with no layer, for an unknown cause. So the zero of these shifts is unsure by about that much, and those from the blank were mostly more negative than the measured ones.", "threshold_shift_of_all_cells_V": {"mean": -0.291, "standard_error": 0.09, "cells": 120, "mean_from_the_stack_with_no_layer": -0.028}, "r2SCAN": {"vacuum_step_hafnia_less_silica_eV": -2.471, "slab_gap_eV": 3.069, "highest_filled_state_shares": {"O": 0.97, "Si": 0.03, "Hf": 0.0, "W": 0.0, "Ge": 0.0}, "lowest_empty_state_shares": {"O": 0.38, "Si": 0.0, "Hf": 0.07, "W": 0.55, "Ge": 0.0}, "threshold_shift_V": 1.704, "largest_force_left_eV_per_angstrom": 0.119, "dopants": {"Ge": {"effective_coordination_number": 3.99, "oxygen_bond_angstrom": 1.745, "share_of_its_oxygens_on_Si": 0.25, "share_of_its_oxygens_on_Hf": 0.38}, "W": {"effective_coordination_number": 4.28, "oxygen_bond_angstrom": 1.819, "share_of_its_oxygens_on_Si": 0.0, "share_of_its_oxygens_on_Hf": 0.54}}, "Si_O_Si_bridges": 47, "oxygens_on_one_Si": 2, "O_O_bonds": 0}, "structure_from_the_learned_potentials": {"cell_angstrom": [10.5, 10.5, 31.0], "elements": "O Si Si O O Si Si O O Si O O O O O O Si Si O O O O O Si O O O O O Si O O Si Si Si O O O O O Si O Si O O Si O Si O O O O O O Si Si Si O Si O Si O O O O O Si Si Si O O O O O Hf O O O O O Hf O Hf O Hf O O O O Hf O O O O O Hf O Hf Hf O Hf O O Hf Hf O O O O Hf O O Hf O O Hf Hf O Hf Hf O Hf Hf O O O Hf O O O O Hf O Hf O O Hf Hf O O O O O O O O O O O O O O O W Ge O O O W O W O O Ge O O O W O W W O O O", "tags": "100010010110110111110011000011111010011100101100100110011100101100100111222212212121221211222221122221211212112212211212111111212112211222111111111111111111111111111111111111", "positions_angstrom": [[0.956, 3.5, 10.98], [0.858, 0.258, 6.862], [0.683, 7.931, 6.514], [0.767, 7.976, 8.144], [7.087, 2.694, 12.732], [5.648, 7.048, 6.768], [1.409, 3.101, 6.927], [3.384, 5.065, 12.624], [6.904, 7.275, 5.716], [2.977, 1.42, 12.21], [0.281, 9.292, 12.418], [8.52, 2.298, 8.389], [4.488, 2.029, 12.402], [6.185, 0.173, 12.322], [2.857, 6.079, 8.234], [2.741, 10.335, 12.562], [2.077, 6.018, 12.342], [6.018, 1.712, 11.952], [9.655, 7.144, 11.362], [1.972, 8.916, 10.438], [10.346, 3.455, 6.669], [1.143, 9.414, 5.98], [3.064, 4.848, 21.686], [9.6, 8.772, 11.424], [4.306, 6.373, 6.113], [8.108, 4.556, 7.168], [7.948, 8.412, 7.801], [8.141, 2.042, 5.916], [8.118, 9.198, 11.813], [7.6, 2.562, 9.687], [8.519, 4.852, 11.934], [1.959, 6.081, 10.717], [5.598, 6.758, 11.606], [8.178, 8.204, 6.18], [6.56, 9.39, 11.442], [1.36, 10.481, 8.385], [1.685, 6.778, 5.986], [2.668, 1.606, 10.618], [6.416, 9.467, 9.813], [2.246, 7.594, 12.774], [8.206, 0.493, 6.47], [6.148, 6.028, 7.917], [8.536, 3.264, 12.22], [6.993, 0.261, 7.565], [0.938, 5.069, 13.037], [1.863, 9.041, 12.072], [1.627, 2.932, 8.514], [8.802, 3.104, 6.993], [9.957, 9.38, 9.954], [5.395, 8.51, 7.498], [6.852, 3.969, 9.419], [8.759, 2.521, 10.809], [4.542, 6.36, 10.44], [9.749, 0.4, 6.984], [2.838, 5.842, 6.64], [2.162, 3.016, 10.004], [8.525, 6.092, 10.91], [7.044, 6.718, 10.917], [6.639, 9.308, 8.233], [1.596, 1.596, 6.294], [0.829, 3.48, 12.61], [2.412, 4.269, 6.354], [5.453, 8.325, 11.964], [6.346, 1.748, 10.338], [9.667, 7.594, 5.991], [8.064, 9.692, 5.475], [3.223, 5.677, 9.778], [0.899, 9.18, 9.235], [7.376, 5.182, 8.485], [8.649, 5.793, 9.316], [9.858, 2.971, 13.11], [3.398, 4.068, 9.904], [4.532, 6.601, 23.714], [4.202, 8.35, 25.524], [3.054, 10.101, 25.099], [7.011, 4.851, 25.478], [8.455, 4.842, 21.337], [9.455, 8.354, 25.522], [7.054, 10.104, 23.519], [6.104, 5.665, 17.042], [0.39, 1.351, 23.992], [0.661, 6.6, 19.86], [5.647, 4.85, 24.0], [8.418, 8.337, 21.631], [3.057, 3.1, 25.096], [1.759, 4.856, 25.475], [3.648, 0.223, 20.695], [7.06, 6.595, 23.517], [5.868, 3.094, 19.941], [7.36, 10.144, 21.35], [4.53, 3.101, 23.706], [4.528, 10.104, 23.714], [9.781, 6.604, 23.709], [1.758, 1.351, 25.465], [9.454, 4.856, 25.525], [1.92, 9.973, 21.426], [3.55, 3.235, 16.39], [8.31, 6.601, 25.102], [5.645, 1.353, 24.003], [9.452, 1.347, 25.52], [8.308, 3.102, 25.107], [10.323, 8.52, 18.087], [1.804, 3.105, 23.512], [1.742, 3.26, 21.423], [4.538, 4.738, 20.318], [7.06, 3.102, 23.52], [3.84, 6.668, 20.196], [9.78, 3.105, 23.716], [0.928, 1.394, 21.795], [9.908, 1.303, 19.877], [9.774, 10.101, 23.704], [7.013, 8.351, 25.47], [9.856, 5.058, 19.893], [1.804, 10.098, 23.511], [1.809, 6.6, 23.512], [7.325, 3.043, 21.426], [7.27, 6.591, 21.405], [4.199, 1.356, 25.524], [4.442, 8.631, 20.173], [3.056, 6.6, 25.1], [3.488, 2.686, 20.495], [1.733, 8.411, 17.592], [2.104, 6.669, 21.408], [0.601, 7.654, 15.825], [0.592, 4.946, 21.855], [8.462, 6.848, 19.576], [0.395, 4.855, 23.997], [5.753, 5.933, 13.011], [1.761, 8.353, 25.469], [8.102, 7.61, 17.004], [0.64, 8.273, 21.835], [8.308, 10.1, 25.101], [7.011, 1.355, 25.479], [9.834, 8.416, 20.098], [5.91, 8.282, 21.678], [4.201, 4.847, 25.519], [0.394, 8.355, 23.994], [5.643, 8.352, 24.0], [9.371, 1.691, 17.653], [5.943, 1.411, 21.796], [5.93, 4.829, 21.933], [8.581, 10.103, 19.742], [2.625, 8.906, 19.29], [3.183, 8.402, 21.831], [1.85, 10.092, 16.54], [8.79, 8.073, 14.436], [8.85, 4.715, 18.072], [1.262, 4.799, 16.96], [5.429, 3.666, 14.651], [6.278, 5.838, 19.723], [8.571, 1.36, 21.638], [9.727, 10.22, 15.969], [0.46, 10.093, 20.134], [2.935, 5.114, 16.943], [8.304, 3.075, 17.888], [5.076, 1.033, 15.406], [6.867, 2.829, 16.935], [0.997, 2.166, 15.734], [4.86, 1.463, 19.908], [5.885, 10.327, 19.864], [9.49, 8.396, 15.958], [2.993, 6.887, 17.36], [3.611, 5.607, 15.232], [4.568, 5.029, 13.906], [8.254, 2.654, 19.606], [0.317, 3.275, 19.947], [5.724, 8.038, 18.479], [6.892, 6.741, 18.126], [1.13, 1.311, 18.464], [0.577, 0.923, 16.801], [5.191, 2.555, 16.131], [1.981, 2.405, 13.066], [4.728, 1.583, 18.154], [3.616, 4.555, 18.536]]}, "structure_after_r2SCAN": {"cell_angstrom": [10.5, 10.5, 31.0], "elements": "O Si Si O O Si Si O O Si O O O O O O Si Si O O O O O Si O O O O O Si O O Si Si Si O O O O O Si O Si O O Si O Si O O O O O O Si Si Si O Si O Si O O O O O Si Si Si O O O O O Hf O O O O O Hf O Hf O Hf O O O O Hf O O O O O Hf O Hf Hf O Hf O O Hf Hf O O O O Hf O O Hf O O Hf Hf O Hf Hf O Hf Hf O O O Hf O O O O Hf O Hf O O Hf Hf O O O O O O O O O O O O O O O W Ge O O O W O W O O Ge O O O W O W W O O O", "tags": "100010010110110111110011000011111010011100101100100110011100101100100111222212212121221211222221122221211212112212211212111111212112211222111111111111111111111111111111111111", "positions_angstrom": [[0.875, 3.539, 10.975], [0.858, 0.258, 6.862], [0.683, 7.931, 6.514], [0.767, 7.976, 8.144], [6.999, 2.783, 12.742], [5.648, 7.048, 6.768], [1.409, 3.101, 6.927], [3.298, 5.26, 12.844], [6.904, 7.275, 5.716], [2.903, 1.487, 12.248], [0.196, 9.383, 12.397], [8.52, 2.298, 8.389], [4.42, 2.065, 12.432], [6.164, 0.246, 12.33], [2.857, 6.079, 8.234], [2.655, 10.408, 12.62], [1.991, 6.119, 12.373], [5.95, 1.784, 11.961], [9.61, 7.191, 11.379], [1.944, 8.962, 10.47], [10.346, 3.455, 6.669], [1.143, 9.414, 5.98], [2.947, 6.236, 21.902], [9.551, 8.822, 11.39], [4.306, 6.373, 6.113], [8.108, 4.556, 7.168], [7.948, 8.412, 7.801], [8.141, 2.042, 5.916], [8.073, 9.238, 11.798], [7.578, 2.556, 9.682], [8.447, 4.9, 11.908], [1.946, 6.147, 10.746], [5.584, 6.865, 11.52], [8.178, 8.204, 6.18], [6.528, 9.481, 11.422], [1.36, 10.481, 8.385], [1.685, 6.778, 5.986], [2.591, 1.641, 10.657], [6.418, 9.534, 9.798], [2.124, 7.689, 12.816], [8.206, 0.493, 6.47], [6.148, 6.028, 7.917], [8.459, 3.316, 12.222], [6.993, 0.261, 7.565], [0.839, 5.143, 12.993], [1.781, 9.128, 12.094], [1.627, 2.932, 8.514], [8.802, 3.104, 6.993], [9.935, 9.387, 9.917], [5.395, 8.51, 7.498], [6.852, 3.969, 9.419], [8.702, 2.521, 10.84], [4.512, 6.392, 10.415], [9.749, 0.4, 6.984], [2.838, 5.842, 6.64], [2.097, 3.044, 10.022], [8.496, 6.136, 10.883], [7.025, 6.796, 10.829], [6.639, 9.308, 8.233], [1.596, 1.596, 6.294], [0.747, 3.547, 12.607], [2.412, 4.269, 6.354], [5.389, 8.423, 11.88], [6.292, 1.789, 10.347], [9.667, 7.594, 5.991], [8.064, 9.692, 5.475], [3.183, 5.706, 9.789], [0.899, 9.18, 9.235], [7.376, 5.182, 8.485], [8.654, 5.795, 9.307], [9.78, 3.037, 13.12], [3.331, 4.103, 9.982], [4.43, 8.005, 23.975], [4.1, 9.754, 25.786], [2.951, 11.505, 25.36], [6.909, 6.255, 25.739], [8.348, 6.218, 21.606], [9.353, 9.758, 25.783], [6.951, 11.508, 23.78], [6.035, 7.042, 17.26], [0.288, 2.755, 24.253], [0.579, 7.955, 20.128], [5.544, 6.254, 24.261], [8.357, 9.73, 21.842], [2.954, 4.504, 25.357], [1.656, 6.26, 25.736], [3.491, 1.584, 20.914], [6.957, 7.999, 23.778], [5.773, 4.47, 20.228], [7.321, 11.501, 21.598], [4.427, 4.505, 23.966], [4.426, 11.507, 23.975], [9.678, 8.008, 23.97], [1.655, 2.755, 25.726], [9.352, 6.26, 25.786], [1.782, 11.404, 21.732], [3.497, 4.297, 16.691], [8.207, 8.005, 25.363], [5.542, 2.757, 24.264], [9.35, 2.751, 25.781], [8.206, 4.506, 25.368], [10.423, 9.872, 18.272], [1.702, 4.509, 23.773], [1.622, 4.654, 21.68], [4.441, 6.135, 20.531], [6.958, 4.505, 23.781], [3.723, 8.045, 20.41], [9.678, 4.509, 23.977], [0.829, 2.793, 22.078], [9.84, 2.677, 19.983], [9.672, 11.505, 23.965], [6.911, 9.754, 25.731], [9.738, 6.433, 20.158], [1.702, 11.502, 23.772], [1.706, 8.004, 23.773], [7.249, 4.434, 21.684], [7.161, 8.005, 21.659], [4.096, 2.759, 25.785], [4.341, 10.017, 20.314], [2.954, 8.004, 25.361], [3.367, 4.074, 20.759], [1.766, 9.779, 17.532], [2.002, 8.046, 21.652], [0.461, 9.054, 15.886], [0.47, 6.332, 22.118], [8.414, 8.215, 19.843], [0.293, 6.259, 24.258], [5.766, 6.106, 12.946], [1.659, 9.757, 25.73], [8.104, 8.919, 17.27], [0.531, 9.692, 22.081], [8.205, 11.504, 25.362], [6.908, 2.759, 25.74], [9.809, 9.807, 20.258], [5.817, 9.642, 21.935], [4.098, 6.251, 25.78], [0.292, 9.758, 24.255], [5.54, 9.756, 24.261], [9.242, 3.095, 17.879], [5.81, 2.81, 22.083], [5.804, 6.249, 22.188], [8.54, 11.483, 19.949], [2.8, 10.284, 19.111], [3.041, 9.812, 21.941], [1.727, 11.53, 16.554], [8.571, 9.542, 14.667], [8.666, 6.092, 18.335], [1.367, 6.024, 16.994], [5.339, 4.164, 14.805], [6.222, 7.177, 19.963], [8.454, 2.732, 21.876], [9.543, 11.61, 16.228], [0.464, 11.487, 20.306], [3.03, 6.366, 16.999], [8.127, 4.441, 18.132], [4.885, 1.809, 16.11], [6.68, 4.093, 17.244], [0.775, 3.556, 15.807], [4.763, 2.833, 20.283], [5.811, 11.703, 20.176], [9.36, 9.774, 16.148], [2.966, 8.179, 17.161], [3.838, 6.473, 15.276], [4.547, 5.511, 14.008], [8.163, 4.035, 19.858], [0.228, 4.655, 20.184], [5.745, 9.395, 18.742], [6.856, 8.058, 18.369], [1.01, 2.703, 18.572], [0.447, 2.31, 16.908], [5.054, 3.452, 16.507], [1.897, 2.478, 13.093], [4.634, 2.875, 18.534], [3.665, 5.964, 18.666]]}, "run_times": ["melt and quench of 2 cells with the learned potential PET-MAD, 64 runs (174 atoms): 2,269 to 6,109 s each on 4 vCPUs (AMD EPYC, Intel Xeon).", "r²SCAN relaxation, 127 runs (174 atoms): 127 to 1,361 s each on 16 vCPUs (AMD EPYC, Intel Xeon).", "HSE06 single point, 4 runs (174 atoms): 421 to 807 s each on 16 vCPUs (AMD EPYC, Intel Xeon)."]}